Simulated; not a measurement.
{"formula": "Ca2TeSe", "space_group": "R-3m", "property": "refractive index and optical absorption", "method": {"name": "r²SCAN+rVV10 by independent particles, moved to HSE06's gap, without excitons, local fields, phonons or spin–orbit coupling", "program": "dft", "known_error": "In our tests on 54 crystals with direct gaps over 1.2 eV, it missed the refractive index measured below the gap by 3% on average, while Abbe numbers were about a quarter too high, and absorption near the edge was often only half the measured."}, "notes": ["If p, d or f levels of Te form a band edge, spin–orbit coupling mixes them, which can shrink the spread between polarisations.", "The onsets share the error of HSE06's gap. In our tests on 150 semiconductors to which it gave 1 to 4 eV, HSE06 missed the measured gap by 0.3 eV on average, and was up to about 1 eV too narrow in ionic ones.", "Coordinates of k are in the reciprocal axes of the conventional cell.", "The remaining notes are on the crystal's structure and ground state.", "The gap in r²SCAN+rVV10 is typically 20 to 30% too narrow, by our tests.", "With spin–orbit coupling a gap in r²SCAN+rVV10 is usually too narrow, so it needn't be nearer the real one than the gap without."], "caution": "Some of these results are doubtful; see the notes after them.", "structure": {"cell": {"a": 4.328, "c": 21.281}, "sites": [["Ca", "6c", 0, 0, 0.2445], ["Te", "3a", 0, 0, 0], ["Se", "3b", 0, 0, 0.5]], "relaxed_in": "r²SCAN+rVV10", "starting_structure": "a calculated one from the Alexandria database"}, "values": {"refractive_index_at_long_wavelengths": 2.35, "electronic_permittivity": 5.53, "refractive_index_at_589_nm": 2.5, "birefringence_at_long_wavelengths": 0.003, "birefringence_at_589_nm": 0.002, "abbe_number": null, "onset_of_direct_absorption_at_1_per_μm_eV": 3.29, "onset_above_band_gap_eV": 0.98, "onset_of_direct_absorption_at_10_per_μm_eV": 3.63, "direct_absorption_at_589_nm_per_μm": 0, "efficiency_of_an_ideal_solar_cell_0.5_μm_thick_by_direct_absorption_percent": 1.5}, "ground_state": {"method": "r²SCAN+rVV10", "program": "dft", "energy_above_hull_meV_per_atom": 21, "magnetic_order": "none"}, "notes_on_the_results": {"notes": ["Every transition is moved up by 0.49 eV, which makes the least direct gap 3.29 eV, as in HSE06. The band gap in HSE06 is 2.31 eV, and without phonons nothing is absorbed between the two.", "The transition across r²SCAN+rVV10's least direct gap, at the zone-boundary point k = (0, 0.5, 1), is allowed: its Kane energy 2|p|²/m is 1.61 eV, as a mean over polarisations (2.4 across c and 0.00 along c).", "Some polarisation reaches 1 per μm at 3.29 eV, and at 3.60 eV all of them do, a spread of 0.31 eV. By axis, it is first reached at 3.29 eV across c and 3.60 eV along c.", "Up to 10 eV, the mean ε₂, smoothed, has peaks of 8.8 at 5.5 eV and 8.9 at 6.3 eV.", "The mean index rises by 0.1264 from 656 to 486 nm, for an Abbe number of 11.9, which doesn't count, since with phonons the crystal would absorb some of that light across its indirect gap.", "Sunlight (AM1.5G) offers 8.9 mA/cm² above the band gap of 2.31 eV, of which a film 500 nm thick on a mirror, with no reflection at its front, absorbs 0.8 by direct transitions. With only the radiative loss of a perfect absorber with that gap, a film's efficiency would be 1.5%. With so indirect a gap a real film also absorbs with a phonon's help, as silicon does, and could be far more efficient.", "Spin–orbit coupling, which is left out, narrows the least direct gap by 0.12 eV, and may move the onsets by as much."]}, "run_times": {"this_property": ["HSE06 single point with band energies (4 atoms, 108 k-points, bands at 1 k-point): 10 s on 16 vCPUs (AMD EPYC).", "r²SCAN+rVV10 single point with independent-particle optics, 2 runs (4 atoms, 196 k-points): 11 s (1 k-point for the optics, 20 empty bands) and 3.5 min (32 empty bands) on 4 vCPUs (AMD EPYC).", "Together these used 17 vCPU-minutes."]}}